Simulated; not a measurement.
{"formula": "Y4CuGa", "space_group": "C2/c", "property": "electric field gradients and quadrupole couplings", "method": {"name": "r²SCAN", "program": "dft", "known_error": "In our tests on 74 crystals, none a known magnet or with a U, 83 quadrupole couplings lay typically 10% from the measured ones, but small ones can be far off, and in four salts with nearly degenerate d orbitals Fe's Mössbauer splittings were mostly 1.6 to 3 times too large."}, "notes": ["The gradients are for atoms at rest. Vzz is the tensor's principal value of largest size. A coupling is the size of eQVzz/h, for the isotope's tabulated quadrupole moment Q (Stone, IAEA, INDC(NDS)-0833, 2021). A site's number counts its element's sites in the structure's order.", "The gradients are those of the magnetic state, whose order, uneven filling of the orbitals or slight distortion can give a site a gradient or an asymmetry that the structure's symmetry forbids. Where it makes a site's atoms differ, the largest is given. An NQR line leaves out the hyperfine field of that order, which would split it."], "caution": "Some of these results are doubtful; see the notes after them.", "values": {"sites": {"Y1": {"Vzz_1e21_V_per_m2": -4.1, "asymmetry": 0.64}, "Y2": {"Vzz_1e21_V_per_m2": -5.69, "asymmetry": 0.72}, "Cu": {"Vzz_1e21_V_per_m2": 8.29, "asymmetry": 0.47, "Vzz_axis": "at 18° to its shortest bond (to Y)", "isotope": "63Cu", "quadrupole_coupling_size_MHz": 44.1, "highest_NQR_line_MHz": 22.9}, "Ga": {"Vzz_1e21_V_per_m2": 6.67, "asymmetry": 0.04, "isotope": "69Ga", "quadrupole_coupling_size_MHz": 27.6, "highest_NQR_line_MHz": 13.8}}}, "structure": {"cell": {"a": 8.994, "b": 13.599, "c": 6.355, "beta": 124.27}, "sites": [["Y", "8f", 0.1268, 0.1868, 0.0998], ["Y", "8f", 0.2079, 0.4361, 0.2926], ["Cu", "4e", 0, 1.0009, 0.25], ["Ga", "4e", 0, 0.6286, 0.25]], "relaxed_in": "r²SCAN", "starting_structure": "a calculated one from the Alexandria database"}, "ground_state": {"method": "r²SCAN", "program": "dft", "energy_above_hull_meV_per_atom": 93, "magnetic_order": "ferromagnetic", "kind_of_order_is_decided_in_this_method": false}, "notes_on_the_results": {"notes": ["By Löwdin's projections, Cu's d orbitals hold 9.67 electrons, and dxy + dx²−y² − (dxz + dyz)/2 − dz² is +0.01, with z along the axis of Vzz. These counts move charge from anions to cations, so they compare only between sites with like neighbours, and to about 0.03 electron. A positive imbalance makes Vzz more positive, but uneven p orbitals, which aren't counted, often outweigh it.", "At Y1, Y2 and Ga, a coarser mesh of k-points may change the gradient by up to a quarter, or by 0.04 × 10²¹ V/m² where it is small.", "The remaining notes are on the crystal's structure and ground state.", "DFT often gives a metal weak moments that the real one lacks, so this one's may not be real."]}, "run_times": {"this_property": ["r²SCAN single point with electric field gradients, 2 runs (12 atoms, spin-polarised): 85 s (288 k-points) and 2.5 min (588 k-points) on 16 vCPUs (Intel Xeon).", "r²SCAN single point (12 atoms, 288 k-points, spin-polarised): 2.0 min on 16 vCPUs (Intel Xeon).", "Together these used 95 vCPU-minutes."]}}